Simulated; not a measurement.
{"formula": "KFe2PdBr8", "space_group": "Cm", "property": "effective masses", "method": {"name": "r²SCAN+U+rVV10 without spin–orbit coupling or phonons, as the bare bands' conductivity masses, averaged over each edge's carriers at 300 K", "program": "The DFT code and BoltzTraP2 26.3.1"}, "notes": ["A carrier's mass is the harmonic mean over directions.", "The distance to the next band is the least at one k-point, among the states within 0.1 eV of the edge.", "A density-of-states mass is that of one band with both spins which would hold as many carriers.", "The moments are held in their order, which a real crystal may have lost at 300 K. Another order, even of nearly the same energy, can halve or double a heavy mass.", "These masses can depend strongly on the U, and with the same U two codes differed by a quarter in one of our tests. Real carriers in such a crystal may hop as small polarons, which are left out.", "Coordinates of k are in the reciprocal axes of the conventional cell.", "The remaining notes are on the crystal's structure and ground state.", "r²SCAN+U+rVV10 can choose the wrong magnetic order, or give one to a crystal that really has none.", "With a U, an order of the d orbitals can distort a crystal far more than it really does."], "caution": "Some of these results are doubtful; see the notes after them.", "values": {"electron_mass_mₑ": 3.1, "electron_masses_by_direction_mₑ": {"along b": 1.1, "at 6° from c": 19, "at 6° from the normal to the bc plane": 29}, "electron_density_of_states_mass_mₑ": 5.5, "effective_density_of_conduction_states_at_300_K_per_cm3": 3.2e+20, "conduction_bottom_at": "near k = (0.07, 0.47, 0.49)", "distance_to_the_next_conduction_band_of_its_spin_eV": 0.23, "distance_to_the_conduction_bottom_of_the_other_spin_eV": 0.04, "hole_mass_mₑ": 3.3, "hole_masses_by_direction_mₑ": {"at 3° from a": 2.6, "along b": 2.9, "at 3° from the normal to the ab plane": 5.7}, "hole_density_of_states_mass_mₑ": 2.7, "effective_density_of_valence_states_at_300_K_per_cm3": 1.1e+20, "valence_top_at": "near k = (0, 0.6, 0.5)", "distance_to_the_next_valence_band_of_its_spin_eV": 0.21, "distance_to_the_valence_top_of_the_other_spin_eV": 0.55}, "structure": {"cell": {"a": 10.621, "b": 7.455, "c": 9.216, "beta": 96.94}, "sites": [["K", "2a", 0, 0, 0], ["Fe", "2a", 0.3631, 0, 0.7228], ["Fe", "2a", 0.6059, 0, 0.292], ["Pd", "2a", 0.9935, 0, 0.508], ["Br", "2a", 0.2339, 0, 0.4867], ["Br", "2a", 0.3079, 0, 0.9666], ["Br", "2a", 0.6863, 0, 0.0676], ["Br", "2a", 0.7474, 0, 0.5093], ["Br", "4b", 0.0185, 0.2462, 0.7117], ["Br", "4b", 0.4679, 0.2524, 0.2975]], "relaxed_in": "r²SCAN+U+rVV10 (U = 2.5 eV on Fe)", "starting_structure": "a calculated one from the Alexandria database"}, "ground_state": {"method": "r²SCAN+U+rVV10", "program": "dft", "energy_above_hull_meV_per_atom": 96, "magnetic_order": "ferrimagnetic"}, "notes_on_the_results": {"notes": ["HSE06 puts the conduction bottom at zone-boundary point k = (1, 0, −0.5), so the electrons' masses may differ from these.", "HSE06 puts the valence top near k = (0.07, 0.47, 0.49), so the holes' masses may differ from these.", "The gap of these bands, 0.73 eV, is well under HSE06's, 1.41, but HSE06 can overstate the gaps of such compounds, so either may be the nearer.", "The remaining notes are on the crystal's structure and ground state.", "The crystal's relaxation began in space group C2/m with 12 atoms in the primitive cell, and didn't keep that symmetry.", "The crystal has moments on Pd, which has no U, and in our tests on such compounds the gap in r²SCAN+U+rVV10 was typically a third of HSE06's."], "on_the_method": {"known_error": "We have no test on magnets or on bands as narrow as its electrons' and holes', whose masses depend strongly on the functional and the U, and whose real carriers often hop as small polarons."}}, "run_times": {"this_property": ["r²SCAN+U+rVV10 single point with band energies, 6 runs (12 atoms, 120 k-points, spin-polarised): from 41 s (bands at 50 k-points) to 2.0 min (bands at 320 k-points) on 16 vCPUs, summing to 7.9 min.", "BoltzTraP2, band interpolation and Boltzmann transport (12 atoms, 8 bands, 549 irreducible k-points): 8 s on 4 vCPUs (AMD EPYC).", "Together these used 2.1 vCPU-hours."]}}